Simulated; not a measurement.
{"formula": "EuSn", "space_group": "Cmcm", "property": "Raman spectrum", "method": {"name": "harmonic modes at Γ, from force constants by displacements in r²SCAN", "program": "The DFT code, with our own scripts for the modes and their symmetries", "known_error": "In our tests on 8 metals, half of 23 measured Raman lines were met within 2.1%, but three were 13 to 15% off."}, "notes": ["The lines' areas aren't calculated.", "Scattering by magnons is left out.", "The k-points can move a metal's low modes far: in our tests a denser mesh raised one by half in one metal, and made a large imaginary one real in another.", "The values leave out spin–orbit coupling.", "The remaining notes are on the crystal's structure and ground state.", "r²SCAN puts Eu's filled 4f levels too high, which narrows the gap of a compound of divalent Eu or closes it, and its volume can be 5% too small.", "r²SCAN can choose the wrong magnetic order in a metal."], "caution": "Some of these results are doubtful; see the notes after them.", "values": {"lines_allowed_by_symmetry": 6, "strongest_line_cm-1": null, "strongest_line_percent_of_area": null, "strongest_line_efficiency_1e-9_per_cm_per_sr": null, "total_efficiency_1e-9_per_cm_per_sr": null, "lines": [{"frequency_cm-1": 55, "symmetry": "B1g", "kinetic_energy_and_motion": "Sn 53%, Eu 47%"}, {"frequency_cm-1": 75, "symmetry": "B3g", "kinetic_energy_and_motion": "Eu 93%"}, {"frequency_cm-1": 81, "symmetry": "Ag", "kinetic_energy_and_motion": "Eu 94%"}, {"frequency_cm-1": 110, "symmetry": "B1g", "kinetic_energy_and_motion": "Eu 53%, Sn 47%"}, {"frequency_cm-1": 150, "symmetry": "B3g", "kinetic_energy_and_motion": "Sn 93%"}, {"frequency_cm-1": 153, "symmetry": "Ag", "kinetic_energy_and_motion": "Sn 94%"}], "optical_modes_by_where_symmetry_allows_them": {"Raman": "2Ag + 2B1g + 2B3g", "infrared": "B1u + B2u + B3u"}}, "structure": {"cell": {"a": 4.908, "b": 11.827, "c": 4.443}, "sites": [["Eu", "4c", 0, 0.1352, 0.25], ["Sn", "4c", 0, 0.4185, 0.25]], "relaxed_in": "r²SCAN", "starting_structure": "a calculated one from the Materials Project"}, "ground_state": {"method": "r²SCAN", "program": "dft", "energy_above_hull_meV_per_atom": 0, "magnetic_order": "ferromagnetic"}, "notes_on_the_results": {"notes": ["In r²SCAN the crystal has no gap, so any laser would be in resonance.", "A separate calculation of its harmonic spectrum, by frozen waves, found no imaginary mode at its own wavevectors.", "The remaining notes are on the crystal's structure and ground state.", "Spin–orbit coupling takes the ground state's density of states at the Fermi level from 0.68 to 1.29 per eV per atom. So large a change may come from a sharp peak, and is then unreliable."]}, "run_times": {"this_property": ["r²SCAN finite-difference Γ-point phonons with their ground state (4 atoms, 1,600 k-points, spin-polarised): 3.6 min on 16 vCPUs (AMD EPYC)."]}}